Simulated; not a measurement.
{"formula": "Na3LaNp2Se6", "space_group": "C2/m", "property": "electric field gradients and quadrupole couplings", "method": {"name": "r²SCAN+rVV10", "program": "dft", "known_error": "In our tests on 74 crystals, none a known magnet or with a U, 83 quadrupole couplings lay typically 10% from the measured ones, but small ones can be far off, and in four salts with nearly degenerate d orbitals Fe's Mössbauer splittings were mostly 1.6 to 3 times too large."}, "notes": ["The gradients are for atoms at rest. Vzz is the tensor's principal value of largest size. A coupling is the size of eQVzz/h, for the isotope's tabulated quadrupole moment Q (Stone, IAEA, INDC(NDS)-0833, 2021). A site's number counts its element's sites in the structure's order.", "Spin–orbit coupling is left out, which can move the gradients at and beside Np. In our tests it moved some heavy elements' by next to nothing, and Bi's in Bi₂Se₃ by over half.", "The gradients are those of the magnetic state, whose order, uneven filling of the orbitals or slight distortion can give a site a gradient or an asymmetry that the structure's symmetry forbids. Where it makes a site's atoms differ, the largest is given. An NQR line leaves out the hyperfine field of that order, which would split it.", "The remaining notes are on the crystal's structure and ground state.", "A partly filled 5f shell has several states in r²SCAN, and a calculation can end in one that is up to 0.1 eV per atom above the lowest, with another gap and another ranking of the magnetic orders.", "The ground state's moments on neptunium are the spins alone, without the orbital moments that spin–orbit coupling brings. The real moments on neptunium, and their order, may be quite different, or they may vanish.", "r²SCAN puts the filled 5f levels of neptunium too high and the empty ones too low, so the real gap may be much wider than r²SCAN's.", "With spin–orbit coupling a gap in r²SCAN+rVV10 is usually too narrow, so it needn't be nearer the real one than the gap without.", "r²SCAN+rVV10 can choose the wrong magnetic order, or give one to a crystal that really has none."], "caution": "Some of these results are doubtful; see the notes after them.", "values": {"sites": {"Na1": {"Vzz_1e21_V_per_m2": -0.174, "asymmetry": 0.15, "Vzz_axis": "towards a neighbouring Se", "isotope": "23Na", "quadrupole_coupling_size_MHz": 0.437, "highest_NQR_line_MHz": 0.22}, "Na2": {"Vzz_1e21_V_per_m2": 0.087, "asymmetry": 0.38, "Vzz_axis": "towards a neighbouring Se", "isotope": "23Na", "quadrupole_coupling_size_MHz": 0.218, "highest_NQR_line_MHz": 0.111}, "La": {"Vzz_1e21_V_per_m2": 3.88, "asymmetry": 0.07, "isotope": "139La", "quadrupole_coupling_size_MHz": 19.3, "highest_NQR_line_MHz": 4.14}, "Np": {"Vzz_1e21_V_per_m2": null}, "Se1": {"Vzz_1e21_V_per_m2": 1.3, "asymmetry": 0.92}, "Se2": {"Vzz_1e21_V_per_m2": -1.19, "asymmetry": 0.94}}}, "structure": {"cell": {"a": 7.411, "b": 12.836, "c": 7.264, "beta": 109.89}, "sites": [["Na", "2a", 0, 0, 0], ["Na", "4g", 0, 0.334, 0], ["La", "2d", 0, 0.5, 0.5], ["Np", "4h", 0, 0.1667, 0.5], ["Se", "4i", 0.2413, 0, 0.7401], ["Se", "8j", 0.2492, 0.3306, 0.7392]], "relaxed_in": "r²SCAN+rVV10", "starting_structure": "a calculated one from the Alexandria database"}, "ground_state": {"method": "r²SCAN+rVV10", "program": "dft", "energy_above_hull_meV_per_atom": 0, "magnetic_order": "ferromagnetic", "kind_of_order_is_decided_in_this_method": false}, "notes_on_the_results": {"notes": ["In 10²¹ V/m², Vzz comes out as +9.87 (asymmetry 0.04) at Np. That isn't given as a value, since the f shell may be partly filled, and this calculation can't be relied on for which of its orbitals are filled.", "Where the asymmetry is near 1, Vzz's sign and axis say little.", "The remaining notes are on the crystal's structure and ground state.", "The magnetic order is undecided, since the lowest states are too close to rank with confidence.", "The gap depends on the order: in r²SCAN+rVV10 and on the same k-points, another state, with opposed spins and no net moment, has a gap that is 0.33 eV wider."]}, "run_times": {"this_property": ["r²SCAN+rVV10 single point with electric field gradients (12 atoms, 144 k-points, spin-polarised): 30 s on 16 vCPUs (AMD EPYC)."]}}